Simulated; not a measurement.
{"formula": "Na2Bi4O7", "space_group": "C2/c", "property": "Bader charges", "method": {"name": "r²SCAN, with Bader's analysis of the density", "program": "our DFT code", "known_error": "In our tests on over 100 crystals, our DFT code's and VASP's mean charges of an element differed by 0.01 e in the median, and by about 0.3 e at most, in perchlorates, where our DFT code's match a calculation with all the electrons."}, "notes": ["Sites are numbered by element in the order of the structure's list, and are given only where an element's atoms differ by 0.05 e or more.", "A Bader charge is not an oxidation state: in a salt it's usually smaller, and in an alloy it also counts how the atoms share the space.", "Our own script averages the atoms' charges, and gives any maximum of the density on a bond between two like atoms of a non-metal or metalloid to those atoms.", "The values leave out spin–orbit coupling."], "values": {"mean_charges_e": {"Na": 0.88, "Bi": 1.76, "O": -1.26}, "charges_of_unlike_sites_e": {"Bi1": 1.8, "Bi2": 1.72}, "mean_basin_volumes_Å3": {"Na": 8.9, "Bi": 27.4, "O": 16.8}}, "structure": {"cell": {"a": 11.256, "b": 17.045, "c": 5.866, "beta": 117.36}, "sites": [["Na", "8f", 0.0678, 0.0884, 0.0611], ["Bi", "8f", 0.1383, 0.2495, 0.6746], ["Bi", "8f", 0.2103, 0.4306, 0.2855], ["O", "4e", 0, 0.8133, 0.25], ["O", "8f", 0.1411, 0.1419, 0.4633], ["O", "8f", 0.1934, 0.3127, 0.0565], ["O", "8f", 0.1846, 0.0158, 0.8814]], "relaxed_in": "r²SCAN", "starting_structure": "a calculated one from the Materials Project"}, "ground_state": {"method": "r²SCAN", "program": "our DFT code", "energy_above_hull_meV_per_atom": 0, "magnetic_order": "none"}, "notes_on_the_results": {"notes": ["The remaining notes are on the crystal's structure and ground state.", "Without spin–orbit coupling, a wide gap in r²SCAN of an oxide of Bi is typically within about 10% of the measured edge of absorption."]}, "run_times": {"this_property": ["Our DFT code, r²SCAN single point with Bader charges (26 atoms, 96 k-points): 32 s on 16 vCPUs (Intel Xeon)."]}}